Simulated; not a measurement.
{"formula": "Na2PdS2", "space_group": "Cmc2_1", "property": "spin–orbit splittings at the band edges", "method": {"name": "r²SCAN with spin–orbit coupling", "program": "dft", "known_error": "In our tests on 11 semiconductors with no atom heavier than tellurium, r²SCAN's split-off energies were typically 5% under the measured ones (in Carrier and Wei, arXiv:cond-mat/0403409), while its gaps are usually too narrow, and its spin splittings have had only one test against measurement (Sakano et al., arXiv:1205.3005)."}, "notes": ["The bands, and so the gap, were made self-consistent with spin–orbit coupling, with no atom moved.", "Coordinates of k are in the reciprocal axes of the conventional cell.", "The remaining notes are on the crystal's structure and ground state.", "The gap in r²SCAN is typically 20 to 30% too narrow, by our tests."], "structure": {"cell": {"a": 3.552, "b": 10.323, "c": 10.87}, "sites": [["Na", "4a", 0, 0.068, 0], ["Na", "4a", 0, 0.3268, 0.2103], ["Pd", "4a", 0, 0.366, 0.8742], ["S", "4a", 0, 0.046, 0.2574], ["S", "4a", 0, 0.2202, 0.4932]], "relaxed_in": "r²SCAN", "starting_structure": "a calculated one from the Materials Project"}, "values": {"r²SCAN_gap_without_the_coupling_eV": 1.19, "r²SCAN_gap_with_the_coupling_eV": 1.19, "valence_top_at": "zone-boundary point k = (0, 1, 0)", "conduction_bottom_at": "near k = (0.25, 0.08, 0)", "valence_spin_splitting_meV": 0, "valence_spin_splitting_coefficient_α_eV_Å": "under 0.05", "conduction_spin_splitting_meV": 1}, "ground_state": {"method": "r²SCAN", "program": "dft", "energy_above_hull_meV_per_atom": 0, "magnetic_order": "none"}, "notes_on_the_results": {"notes": ["Without the coupling, neither edge is a threefold level that lies clear of the other bands, so no split-off energy is given.", "Spins at the valence edge: the band's two branches lie within 1 meV of each other. Near the zone-boundary point k = (0, 1, 0) they have no splitting that is linear in k, or one with a coefficient under 0.05 eV Å.", "Spins at the conduction edge: the band's two branches lie 1.0 meV apart. The edge is a valley away from the k-points at which time reversal makes them meet, so it has no linear coefficient.", "The remaining notes are on the crystal's structure and ground state.", "An estimate puts this formula's other structure higher. It rests on a stored DFT result in the DFT code's r²SCAN+rVV10, shifted by a fit to the scale of the DFT code's r²SCAN. Only the shift depends on a structure that a learned potential relaxed."]}, "run_times": {"this_property": ["r²SCAN+SOC single point with band energies (10 atoms, 81 k-points, with a search for the band edges over many further k-points): 26 s on 16 vCPUs (AMD EPYC)."]}}